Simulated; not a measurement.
{"material": "Ccce AuSn₄(010) on Fd-3m TiW(100) [bcc (100)]", "family": "joints between two conductors", "design": {"substrate": "TiW", "film": "AuSn4", "fit": 1}, "method": "One abrupt interface between two stoichiometric slabs in vacuum, at 0 K, with the film strained to the substrate. Indices are on the axes of each space group's standard setting. Each crystal was relaxed beforehand in r²SCAN+rVV10 in VASP. The learned potential PET-MAD ranked its faces and endings, and with D3 chose the arrangement, and but for magnetic metals and some other magnets set the film's thinning and inner displacements and each slab's far face, which DFT holds as they are. r²SCAN+rVV10 in our DFT code (PAW, 480 eV, dipole correction) relaxed up to 6 Å on each side of the interface, and the same atoms of each slab alone, for up to three pairs of endings. The values are those of the pair with the highest work of separation less the cost of its two cuts, which is the potential's less what the bare slabs gain in DFT.", "check_against_measurements": {"summary": "The works were compared with published values for 30 pairs. The 6 pairs of solid elements, whose values rest on estimated surface energies, were 0.27 J/m² off (root mean square), but the 24 of a metal on a carbide, nitride or boride, mostly measured as liquid drops and then raised by 28% (the median by which the solid metals' calculated surface energies exceed their liquids' measured surface tensions), were 1.3 J/m² too high on average, and their differences hardly beat predicting none (1.15 against 1.26 J/m²). The work functions of 41 faces, nearly all of elements, were 0.31 eV off, and 0.11 eV too low on average. Works between other compounds, and the distance, are unchecked. About a fifth of the library was added after this comparison: most of its magnets, ordered alloys and semimetals, every crystal of over 24 atoms, and those with Pr, Nd or a noble gas.", "properties": {"work of separation": {"bar": "missed, with an error in a change of 1.18 J/m², against a bar of 0.45 and 1.44 for predicting no change", "least_change_taken_as_resolved": "1.45 J/m²"}, "contact potential": {"bar": "missed, with an error in a change of 0.41 eV, against a bar of 0.30 and 0.82 for predicting no change", "least_change_taken_as_resolved": "0.45 eV"}}}, "warnings": ["TiW is a small ordered cell, which stands for a crystal whose mixed atoms are usually disordered.", "Nothing tests how far the two crystals would react in time, or whether this interface could be grown. Other faces, endings or oxygen contents can give very different values."], "caution": "Some of these results are doubtful; see the notes after them.", "substrate": {"formula": "TiW", "space_group": "Fd-3m", "lattice_lengths_A": [6.341, 6.341, 6.341], "face": "(100)", "cells_in_the_ending": 1, "outer_planes_before_relaxing": "TiW, TiW at 1.6 Å", "on_the_relaxed_bare_face": "each element's outermost atom lies at a depth of 0.0 Å for Ti and 0.2 Å for W", "bare_work_function_eV": 3.83}, "film": {"formula": "AuSn4", "space_group": "Ccce", "lattice_lengths_A": [6.533, 11.803, 6.516], "face": "(010)", "cells_in_the_ending": 1, "outer_planes_before_relaxing": "Au, Sn₄ at 1.5 Å (the cut goes through a plane of Au₂, and leaves it partly filled, with Au)", "on_the_relaxed_bare_face": "each element's outermost atom lies at a depth of 0.0 Å for Au and 0.7 Å for Sn", "note": "The lattice lengths are the unstrained crystal's, and the bare levels the strained film's.", "bare_work_function_eV": 4.22}, "fit": "1 cell of AuSn₄(010) on 2 of TiW(100), with [100] along [001], in 40.2 Å² and 52 atoms; the film is strained by −2.7% and −2.9% in the plane and +3.2% along its normal", "values": {"work_of_separation_J_per_m2": 3.04, "shortest_distance_across_A": 2.72, "contact_potential_eV": 0.39}, "standard_errors": {}, "definitions": {"work_of_separation_J_per_m2": "The energy to part the interface into two relaxed slabs, with the film still strained.", "shortest_distance_across_A": "The shortest distance between an atom of the substrate and one of the film.", "contact_potential_eV": "The film's work function less the substrate's, on the bare faces that join."}, "search": ["the learned potential PET-MAD, with D3's dispersion, relaxed 32 placings, and has a work of separation of 3.35 J/m² for this one", "TiW ends, before relaxing and in one cell of its face, in TiW, TiW at 1.6 Å", "AuSn₄ ends, before relaxing and in one cell of its face, in Au, Sn₄ at 1.5 Å (the cut goes through a plane of Au₂, and leaves it partly filled, with Au)", "TiW's indices are on its ordered cell's axes, and its (100) is the (100) face of its parent bcc"], "other_endings": [], "bonding": "shortest distance across 2.72 Å (Au–Ti, the film's atom first); contacts within 1.17 times their covalent radii and 0.7 Å of both atoms' shortest: Au–Ti 5.0 per nm² at 2.72–2.77 Å, Au–W 7.5 per nm² at 2.84–3.18 Å, Sn–Ti 19.9 per nm² at 2.87–3.37 Å, Sn–W 17.4 per nm² at 2.91–3.33 Å", "structure": {"cell_A": [[4.484, 4.484, 0.0], [-4.484, 4.484, 0.0], [0.0, 0.0, 38.4]], "symbols": "Ti W Ti W Ti W Ti W Ti W Ti W Ti W Ti W Ti W Ti W Ti W Ti W Ti W Ti W Ti W Ti W Au Sn Sn Sn Sn Sn Sn Sn Sn Au Au Sn Sn Sn Sn Sn Sn Sn Sn Au", "substrate_atoms": 32, "positions_from_the_learned_potential_A": [[-2.24, 4.48, 7.31], [-0.0, 2.24, 7.56], [-2.24, 6.72, 8.89], [0.0, 8.97, 8.91], [-0.0, 2.24, 10.48], [-2.24, 4.48, 10.52], [0.0, 0.0, 12.09], [2.24, 2.24, 12.09], [-2.24, 4.49, 13.66], [0.0, 2.24, 13.66], [2.24, 2.25, 15.27], [4.48, 4.49, 15.24], [-0.0, 2.25, 16.86], [-2.23, 4.49, 16.82], [-4.47, 4.5, 18.34], [-2.25, 6.69, 18.27], [2.25, 4.48, 7.31], [-0.0, 6.73, 7.56], [2.24, 6.72, 8.89], [0.0, 4.48, 8.91], [-0.0, 6.73, 10.48], [2.24, 4.48, 10.52], [-0.0, 4.48, 12.09], [2.24, 6.73, 12.09], [2.24, 4.48, 13.66], [0.0, 6.73, 13.66], [2.24, 6.72, 15.27], [0.01, 4.49, 15.25], [-0.0, 6.73, 16.86], [2.24, 4.49, 16.83], [-0.01, 4.5, 18.4], [-2.25, 2.28, 18.28], [-2.42, 4.57, 31.09], [1.84, 6.57, 30.37], [2.28, 2.58, 30.39], [0.1, 4.36, 30.45], [4.03, 4.79, 30.43], [-2.43, 3.08, 27.59], [-2.42, 6.08, 27.6], [0.54, 4.57, 27.55], [3.58, 4.58, 27.54], [-0.18, 6.82, 25.96], [-0.18, 2.33, 25.96], [-1.51, 4.63, 22.95], [4.31, 4.6, 23.96], [2.04, 6.8, 24.34], [2.03, 2.46, 24.34], [-0.04, 6.78, 20.16], [1.35, 4.65, 22.46], [-2.31, 4.49, 20.22], [-0.02, 2.23, 20.16], [2.33, 4.47, 19.95]], "relaxed_positions_A": [[-2.24, 4.48, 7.31], [-0.0, 2.24, 7.56], [-2.24, 6.72, 8.89], [0.0, 8.97, 8.91], [-0.0, 2.24, 10.48], [-2.24, 4.48, 10.52], [0.0, 0.0, 12.09], [2.24, 2.24, 12.09], [-2.24, 4.49, 13.66], [0.0, 2.24, 13.67], [2.25, 2.24, 15.3], [4.48, 4.49, 15.27], [0.01, 2.25, 16.87], [-2.23, 4.49, 16.82], [-4.5, 4.49, 18.34], [-2.24, 6.71, 18.27], [2.25, 4.48, 7.31], [-0.0, 6.73, 7.56], [2.24, 6.72, 8.89], [0.0, 4.48, 8.91], [-0.0, 6.73, 10.48], [2.24, 4.48, 10.52], [0.0, 4.48, 12.09], [2.24, 6.73, 12.09], [2.25, 4.49, 13.67], [0.0, 6.73, 13.66], [2.25, 6.73, 15.3], [0.01, 4.49, 15.27], [0.01, 6.73, 16.87], [2.25, 4.49, 16.82], [0.05, 4.5, 18.4], [-2.24, 2.26, 18.28], [-2.42, 4.53, 31.08], [1.85, 6.52, 30.36], [2.28, 2.54, 30.38], [0.1, 4.32, 30.44], [4.03, 4.75, 30.43], [-2.43, 3.04, 27.58], [-2.41, 6.04, 27.59], [0.54, 4.53, 27.55], [3.58, 4.54, 27.54], [-0.18, 6.78, 25.95], [-0.18, 2.29, 25.95], [-1.61, 4.61, 22.92], [4.26, 4.58, 23.99], [2.03, 6.77, 24.35], [2.03, 2.45, 24.35], [-0.04, 6.79, 20.24], [1.27, 4.64, 22.48], [-2.27, 4.49, 20.15], [-0.03, 2.21, 20.24], [2.31, 4.47, 20.0]], "largest_force_eV_per_A": 0.031}, "notes_on_the_results": {"warnings": ["The joined cell has rearranged, moving an atom of Sn in AuSn₄ by 3.3 Å, and another search could end elsewhere.", "In the joined cell, through much of the slab of AuSn₄, some distances between neighbours have changed by about 0.6 Å beyond any strain, so it may no longer have the structure that is named."]}, "run_times": ["structure search with the learned potential PET-MAD and D3 (52 atoms): 215 s on 16 vCPUs (AMD EPYC).", "r²SCAN+rVV10 relaxation of a slab in our DFT code, 3 runs (20 to 52 atoms): 61 to 162 s each on 16 vCPUs (AMD EPYC).", "r²SCAN+rVV10 single point of a slab in our DFT code, 3 runs (20 to 52 atoms): 24 to 137 s each on 16 vCPUs (AMD EPYC)."]}